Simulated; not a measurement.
{"formula": "SrCa2CoF8", "space_group": "P2/m", "property": "altermagnetism and spin splitting", "method": {"name": "r²SCAN+U (U = 2.3 eV on Co)", "program": "dft", "known_error": "Its classing of a given order agreed with a second analysis for all 137 antiferromagnets in our tests, so it is as sure as the calculated order and structure."}, "notes": ["The remaining notes are on the crystal's structure and ground state.", "In our tests on five chlorides and bromides, the gap in r²SCAN with a U was up to 1.5 eV too narrow. We have tested no fluoride, whose gap may be several eV too narrow.", "r²SCAN+U can choose the wrong magnetic order, or give one to a crystal that really has none."], "values": {"is_altermagnet": false, "largest_spin_moment_within_a_sphere_μB": 2.72}, "structure": {"cell": {"a": 3.9, "b": 7.576, "c": 5.41, "beta": 92.22}, "sites": [["Sr", "1a", 0, 0, 0], ["Ca", "2l", 0.5, 0.2643, 0.5], ["Co", "1b", 0, 0.5, 0], ["F", "2m", 0.4934, 0, 0.7338], ["F", "2n", 0.4688, 0.5, 0.2313], ["F", "4o", 0.0163, 0.2749, 0.7527]], "relaxed_in": "r²SCAN+U (U = 2.3 eV on Co)", "starting_structure": "a calculated one from the Alexandria database"}, "ground_state": {"method": "r²SCAN+U", "program": "dft", "energy_above_hull_meV_per_atom": 53, "magnetic_order": "antiferromagnetic"}, "notes_on_the_results": {"notes": ["In the calculated order, spins are opposed in all of the Co–Co pairs at 3.90 Å and in all at 5.41 Å. The real crystal's pattern can be another.", "It isn't an altermagnet, since a translation takes one spin's atoms to the other's, which makes the two spins' bands the same at every k-point. None of the orders that were searched is one."]}}